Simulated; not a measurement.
{"formula": "La5YSn3", "space_group": "P6_3/mcm", "property": "plasma frequency and Fermi velocity", "method": {"name": "r²SCAN", "program": "The DFT code and BoltzTraP2 26.3.1", "known_error": "In our tests on 28 metals, its plasma frequencies missed the measured ones by 13% in the median and were mostly too high, most of all in the magnets Fe and FeSn, at 1.7 and 2.6 times the measured."}, "notes": ["BoltzTraP2 interpolated the bands from 560 irreducible k-points. The sums over the Fermi surface are at 300 K, without spin–orbit coupling. The plasma frequency is Drude's, unscreened. All electrons are taken to have one mean free path λ, which isn't calculated. Correlations that make electrons heavier are left out.", "These are the figures of the magnetic order that is given, and can change much with that order.", "The remaining notes are on the crystal's structure and ground state.", "r²SCAN can give a metal moments that are too large, or that the real one lacks, and can choose the wrong order."], "structure": {"cell": {"a": 9.818, "c": 6.886}, "sites": [["La", "4d", "1/3", "2/3", 0], ["La", "6g", 0.3369, 0, 0.25], ["Y", "2b", 0, 0, 0], ["Sn", "6g", 0.6751, 0, 0.25]], "relaxed_in": "r²SCAN", "starting_structure": "a calculated one from the Alexandria database"}, "values": {"plasma_frequency_eV": 2.44, "rms_fermi_velocity_1e5_m_per_s": 3.26, "resistivity_times_mean_free_path_1e-16_ohm_m2": 29.1, "lowest_plasma_frequency_eV": 1.67, "highest_plasma_frequency_eV": 3.51, "resistivity_times_mean_free_path_along_best_axis_1e-16_ohm_m2": 15.0, "resistivity_times_mean_free_path_along_worst_axis_1e-16_ohm_m2": 54.6, "spin_polarisation_of_current_percent": 9}, "ground_state": {"method": "r²SCAN", "program": "dft", "energy_above_hull_meV_per_atom": 59, "magnetic_order": "ferromagnetic"}, "notes_on_the_results": {"notes": ["The plasma frequency is 1.67 eV in the ab plane and 3.51 along c, with a root mean square of 2.44.", "The resistivity times λ is 54.6 × 10⁻¹⁶ Ω m² in the ab plane and 15.0 along c, with a harmonic mean of 29.1.", "The mean plasma frequency is 1.81 eV for the majority spin and 1.65 eV for the minority spin, which add in squares. In these sums the two spins have 0.48 and 0.21 states per eV and atom, with root-mean-square velocities of 2.89 and 3.97 × 10⁵ m/s. With one relaxation time, the current's spin polarisation is 9%, in favour of the majority spin."]}, "run_times": {"this_property": ["r²SCAN single point with band energies, 9 runs (18 atoms, 175 k-points, spin-polarised): from 68 s (bands at 20 k-points) to 10 min (bands at 560 k-points) on 16 vCPUs (Intel Xeon), summing to 40 min.", "BoltzTraP2, band interpolation and Boltzmann transport, 5 runs (18 atoms): from 4 s (26 bands, 20 irreducible k-points) to 11 s (27 bands, 560 irreducible k-points) on 4 vCPUs (Intel Xeon), summing to 28 s.", "Together these used 11 vCPU-hours."]}}